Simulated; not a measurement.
{"series": "Ions by the loss of I from MMe3I, in the gas", "what_changes": "the central atom, M", "about": "These values are gathered from the members' own records, and the series may have further members that aren't given here. A pair of members is compared in the methods that have both. The methods disagree on it if two put it in opposite orders, each by more than any stated margin, and it's otherwise too close to tell if one is within that margin. Signs are counted likewise. A percentage is null where the mean size is within the margin. Agreement between methods doesn't show that they're right.", "quantities": [{"quantity": "the threshold at 0 K of dissociative attachment, with the electron on what is lost, in eV", "methods_and_checks": ["A threshold is the least energy that an electron has to bring for the parts at rest, with no barrier or resonance calculated, and a negative one means that the step gives out energy. Single points in PySCF, in a triple-zeta basis with diffuse functions (quadruple zeta for CCSD(T)), on ωB97X-D3(BJ) structures, with a shared spin–orbit shift and, unless the value is vertical, zero-point energy. A member may never have been made. Each ion has the lowest form that any start reached. Other isomers weren't searched for, and may lie lower. Thresholds of attachment aren't checked against measurements."], "members": [{"member": "e⁻ + SiMe3I → SiMe3 + I⁻", "ωB97M-V": 0.61, "PBE0-D3(BJ)": 0.52, "r²SCAN-D4": 0.42, "B2GP-PLYP-D3(BJ)": 0.6, "CCSD(T)": 0.53}, {"member": "e⁻ + GeMe3I → GeMe3 + I⁻", "ωB97M-V": 0.19, "PBE0-D3(BJ)": 0.23, "r²SCAN-D4": 0.13, "B2GP-PLYP-D3(BJ)": 0.31, "CCSD(T)": 0.22}, {"member": "e⁻ + SnMe3I → SnMe3 + I⁻", "ωB97M-V": 0.07, "PBE0-D3(BJ)": 0.11, "r²SCAN-D4": 0.0, "B2GP-PLYP-D3(BJ)": 0.2, "CCSD(T)": 0.1}], "agreement": {"margin": 0.05, "all methods": {"on_each_member's_sign": {"agree": 2, "disagree": 0, "too_close_to_tell": 1}, "on_each_pair's_order": {"agree": 3, "disagree": 0}}, "PBE0-D3(BJ) against ωB97M-V": {"on_each_member's_sign": {"agree": 3, "disagree": 0}, "on_each_pair's_order": {"agree": 3, "disagree": 0}, "mean_difference": -0.00333, "mean_absolute_difference_as_percent_of_the_mean_size": 19.5, "mean_absolute_difference_in_changes_between_members_as_percent_of_their_mean_size": 24.1}, "r²SCAN-D4 against ωB97M-V": {"on_each_member's_sign": {"agree": 2, "disagree": 0, "too_close_to_tell": 1}, "on_each_pair's_order": {"agree": 3, "disagree": 0}, "mean_difference": -0.107, "mean_absolute_difference_as_percent_of_the_mean_size": 36.8, "mean_absolute_difference_in_changes_between_members_as_percent_of_their_mean_size": 24.1}, "B2GP-PLYP-D3(BJ) against ωB97M-V": {"on_each_member's_sign": {"agree": 3, "disagree": 0}, "on_each_pair's_order": {"agree": 3, "disagree": 0}, "mean_difference": 0.08, "mean_absolute_difference_as_percent_of_the_mean_size": 29.9, "mean_absolute_difference_in_changes_between_members_as_percent_of_their_mean_size": 25.9}, "CCSD(T) against ωB97M-V": {"on_each_member's_sign": {"agree": 3, "disagree": 0}, "on_each_pair's_order": {"agree": 3, "disagree": 0}, "mean_difference": -0.00667, "mean_absolute_difference_as_percent_of_the_mean_size": 16.1, "mean_absolute_difference_in_changes_between_members_as_percent_of_their_mean_size": 20.4}}}, {"quantity": "the threshold at 0 K of dissociative ionisation, in eV", "methods_and_checks": ["A threshold is the least energy that an electron has to bring for the parts at rest, with no barrier or resonance calculated, and a negative one means that the step gives out energy. Single points in PySCF, in a triple-zeta basis with diffuse functions (quadruple zeta for CCSD(T)), on ωB97X-D3(BJ) structures, with a shared spin–orbit shift and, unless the value is vertical, zero-point energy. A member may never have been made. Each ion has the lowest form that any start reached. Other isomers weren't searched for, and may lie lower. The check that follows covers only the members that are marked as within it. On 16 measured thresholds of dissociative ionisation (of halomethanes, three hydrides and three carbonyls), ωB97M-V is off by a mean of 0.25 eV (2.1%), which passes the limit of 3% that was set beforehand, as do its trends."], "members": [{"member": "e⁻ + SiMe3I → SiMe3⁺ + I + 2 e⁻", "ωB97M-V": 9.59, "PBE0-D3(BJ)": 9.73, "r²SCAN-D4": 9.71, "B2GP-PLYP-D3(BJ)": 9.67, "CCSD(T)": 9.73}, {"member": "e⁻ + GeMe3I → GeMe3⁺ + I + 2 e⁻", "ωB97M-V": 9.35, "PBE0-D3(BJ)": 9.47, "r²SCAN-D4": 9.5, "B2GP-PLYP-D3(BJ)": 9.48, "CCSD(T)": 9.49}, {"member": "e⁻ + SnMe3I → SnMe3⁺ + I + 2 e⁻", "ωB97M-V": 9.3, "PBE0-D3(BJ)": 9.37, "r²SCAN-D4": 9.41, "B2GP-PLYP-D3(BJ)": 9.4, "CCSD(T)": 9.4}], "agreement": {"margin": 0.05, "all methods": {"on_each_member's_sign": {"agree": 3, "disagree": 0}, "on_each_pair's_order": {"agree": 2, "disagree": 0, "too_close_to_tell": 1}}, "PBE0-D3(BJ) against ωB97M-V": {"on_each_member's_sign": {"agree": 3, "disagree": 0}, "on_each_pair's_order": {"agree": 2, "disagree": 0, "too_close_to_tell": 1}, "mean_difference": 0.11, "mean_absolute_difference_as_percent_of_the_mean_size": 1.2, "mean_absolute_difference_in_changes_between_members_as_percent_of_their_mean_size": 24.1}, "r²SCAN-D4 against ωB97M-V": {"on_each_member's_sign": {"agree": 3, "disagree": 0}, "on_each_pair's_order": {"agree": 2, "disagree": 0, "too_close_to_tell": 1}, "mean_difference": 0.127, "mean_absolute_difference_as_percent_of_the_mean_size": 1.3, "mean_absolute_difference_in_changes_between_members_as_percent_of_their_mean_size": 13.8}, "B2GP-PLYP-D3(BJ) against ωB97M-V": {"on_each_member's_sign": {"agree": 3, "disagree": 0}, "on_each_pair's_order": {"agree": 2, "disagree": 0, "too_close_to_tell": 1}, "mean_difference": 0.103, "mean_absolute_difference_as_percent_of_the_mean_size": 1.1, "mean_absolute_difference_in_changes_between_members_as_percent_of_their_mean_size": 17.2}, "CCSD(T) against ωB97M-V": {"on_each_member's_sign": {"agree": 3, "disagree": 0}, "on_each_pair's_order": {"agree": 2, "disagree": 0, "too_close_to_tell": 1}, "mean_difference": 0.127, "mean_absolute_difference_as_percent_of_the_mean_size": 1.3, "mean_absolute_difference_in_changes_between_members_as_percent_of_their_mean_size": 13.8}}}, {"quantity": "the threshold at 0 K of dissociative attachment, with the electron on what remains, in eV", "methods_and_checks": ["A threshold is the least energy that an electron has to bring for the parts at rest, with no barrier or resonance calculated, and a negative one means that the step gives out energy. Single points in PySCF, in a triple-zeta basis with diffuse functions (quadruple zeta for CCSD(T)), on ωB97X-D3(BJ) structures, with a shared spin–orbit shift and, unless the value is vertical, zero-point energy. A member may never have been made. Each ion has the lowest form that any start reached. Other isomers weren't searched for, and may lie lower. Thresholds of attachment aren't checked against measurements."], "members": [{"member": "e⁻ + SiMe3I → SiMe3⁻ + I", "ωB97M-V": 2.62, "PBE0-D3(BJ)": 2.77, "r²SCAN-D4": 2.73, "B2GP-PLYP-D3(BJ)": 2.74, "CCSD(T)": 2.56}, {"member": "e⁻ + GeMe3I → GeMe3⁻ + I", "ωB97M-V": 1.9, "PBE0-D3(BJ)": 2.1, "r²SCAN-D4": 2.01, "B2GP-PLYP-D3(BJ)": 2.06, "CCSD(T)": 1.9}, {"member": "e⁻ + SnMe3I → SnMe3⁻ + I", "ωB97M-V": 1.43, "PBE0-D3(BJ)": 1.61, "r²SCAN-D4": 1.49, "B2GP-PLYP-D3(BJ)": 1.55, "CCSD(T)": 1.41}], "agreement": {"margin": 0.05, "all methods": {"on_each_member's_sign": {"agree": 3, "disagree": 0}, "on_each_pair's_order": {"agree": 3, "disagree": 0}}, "PBE0-D3(BJ) against ωB97M-V": {"on_each_member's_sign": {"agree": 3, "disagree": 0}, "on_each_pair's_order": {"agree": 3, "disagree": 0}, "mean_difference": 0.177, "mean_absolute_difference_as_percent_of_the_mean_size": 8.9, "mean_absolute_difference_in_changes_between_members_as_percent_of_their_mean_size": 4.2}, "r²SCAN-D4 against ωB97M-V": {"on_each_member's_sign": {"agree": 3, "disagree": 0}, "on_each_pair's_order": {"agree": 3, "disagree": 0}, "mean_difference": 0.0933, "mean_absolute_difference_as_percent_of_the_mean_size": 4.7, "mean_absolute_difference_in_changes_between_members_as_percent_of_their_mean_size": 4.2}, "B2GP-PLYP-D3(BJ) against ωB97M-V": {"on_each_member's_sign": {"agree": 3, "disagree": 0}, "on_each_pair's_order": {"agree": 3, "disagree": 0}, "mean_difference": 0.133, "mean_absolute_difference_as_percent_of_the_mean_size": 6.7, "mean_absolute_difference_in_changes_between_members_as_percent_of_their_mean_size": 3.4}, "CCSD(T) against ωB97M-V": {"on_each_member's_sign": {"agree": 3, "disagree": 0}, "on_each_pair's_order": {"agree": 3, "disagree": 0}, "mean_difference": -0.0267, "mean_absolute_difference_as_percent_of_the_mean_size": 1.3, "mean_absolute_difference_in_changes_between_members_as_percent_of_their_mean_size": 5.0}}}]}